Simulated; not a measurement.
{"material": "amorphous Y₀.₇La₀.₃O₁.₅ on 4H-SiC", "family": "amorphous insulators on GaN and silicon carbide", "design": {"channel": "4H-SiC", "host": "Y", "guest": "La", "share": 0.3, "nitrogen": 0}, "what": "one cell of amorphous Y₀.₇La₀.₃O₁.₅", "formula": "La12Y28O60", "method": "Quenched from the melt with the learned potential PET-MAD, which also gave the vibrations, and relaxed with its cell in r²SCAN (our DFT code). The gap with vibrations is from one snapshot, so its difference from the gap at rest is noisy. A gap is at Γ. It passes over one filled level for every 20 anions, and up to as many empty ones that are spread over fewer than ten atoms. The optical permittivity is from r²SCAN in VASP.", "check_against_measurements": {"summary": "Barriers for holes were compared with 18 photoemission values from three groups, mostly of simple oxides on GaN. A change of insulator within one group's values was 0.63 eV off, against 1.03 eV for predicting no change, but among the metal oxides alone it was hardly better than predicting no change. Barriers for electrons failed the same check (1.6 eV off, no better than no change), and oxynitrides, the interface's own dipole and the other properties are unchecked.", "properties": {"barrier for holes": {"bar": "missed, with an error in a change of 0.63 eV, where 0.5 was allowed and predicting no change gives 1.03", "least_change_taken_as_resolved": "0.65 eV"}}, "failed": {"barrier for electrons": "an error in a change of 1.63 eV, against a bar of 0.50 and 1.60 for predicting no change"}}, "known_limit": "Against 12 measured cases on GaN and SiC, ten of this method's conduction edges were within about 0.8 eV, as often high as low. MgO's was about 3 eV too low, and that of an oxide of Al and Ti 1.5 eV too high. So a change in the barrier for electrons between insulators was no better than predicting none.", "caveats": ["By our own rule, a cell is partly crystallised if its cations' strongest Bragg peak is over half a perfect crystal's. Glassy ones have 0.15 to 0.4 of it, and some lie between.", "The hybrid's gaps of these glasses can miss those of real films by about 2 eV either way. Silica's is 9.9 eV against a measured 8.9 (Afanas'ev and Stesmans, 2000), and MgO's barriers on GaN are 2.3 eV for holes and 0.1 for electrons, against a measured 1.2 and 2.8 (Supardan and colleagues, 2019)."], "quench_ps": 14.1, "partly_crystallised": true, "density_g_cm3": 5.279, "optical_permittivity_zz": 3.894, "gap_ev": {"r2scan": 3.687, "hse06": 4.7, "dielectric_dependent_pbe0": 5.495, "dielectric_dependent_pbe0_with_vibrations": 5.305}, "cations": {"La": {"anions_around": 5.917, "median_bond_angstrom": 2.404}, "Y": {"anions_around": 6.036, "median_bond_angstrom": 2.29}}, "largest_force_left_ev_angstrom": 0.026, "structure_from_learned_potential": {"lattice_angstrom": [[11.728, 0.0, 0.0], [0.0, 11.728, 0.0], [0.0, 0.0, 11.728]], "sites_fractional": [["Y", 0.4809, 0.7781, 0.2561], ["Y", 0.2113, 0.6506, 0.9381], ["O", 0.6793, 0.5809, 0.6258], ["La", 0.6608, 0.9927, 0.745], ["La", 0.6163, 0.4488, 0.1318], ["O", 0.353, 0.8921, 0.5854], ["Y", 0.7657, 0.2641, 0.7039], ["La", 0.0639, 0.3399, 0.7288], ["O", 0.8916, 0.6606, 0.8108], ["O", 0.2476, 0.9938, 0.0678], ["Y", 0.3862, 0.0064, 0.4343], ["O", 0.3236, 0.8643, 0.3278], ["Y", 0.0418, 0.6541, 0.6963], ["La", 0.8355, 0.3029, 0.2462], ["O", 0.4161, 0.5558, 0.8108], ["O", 0.8369, 0.6822, 0.0549], ["O", 0.937, 0.1957, 0.6752], ["Y", 0.1024, 0.4, 0.0668], ["O", 0.2876, 0.3325, 0.7185], ["O", 0.7184, 0.2496, 0.0765], ["Y", 0.9761, 0.8371, 0.4602], ["Y", 0.4652, 0.7591, 0.7047], ["Y", 0.3695, 0.3869, 0.8927], ["O", 0.0159, 0.4821, 0.5861], ["O", 0.4821, 0.3489, 0.0405], ["O", 0.0741, 0.883, 0.6116], ["O", 0.147, 0.4973, 0.2276], ["O", 0.1303, 0.2862, 0.4027], ["Y", 0.1577, 0.121, 0.9564], ["O", 0.6165, 0.7263, 0.379], ["Y", 0.8715, 0.5239, 0.9395], ["O", 0.2674, 0.7106, 0.1139], ["La", 0.8313, 0.5108, 0.5081], ["O", 0.4974, 0.0591, 0.8325], ["La", 0.9817, 0.6381, 0.1958], ["Y", 0.1231, 0.1509, 0.2775], ["Y", 0.6918, 0.8873, 0.4479], ["Y", 0.316, 0.3, 0.4279], ["O", 0.5264, 0.6226, 0.1435], ["Y", 0.4073, 0.9633, 0.9768], ["O", 0.5513, 0.3352, 0.8011], ["O", 0.2244, 0.6951, 0.6573], ["Y", 0.1917, 0.8657, 0.1891], ["Y", 0.3702, 0.2296, 0.1444], ["La", 0.9038, 0.9728, 0.1913], ["Y", 0.097, 0.4728, 0.4073], ["O", 0.832, 0.9139, 0.5778], ["O", 0.9034, 0.6902, 0.5645], ["O", 0.4334, 0.6262, 0.5803], ["O", 0.3941, 0.634, 0.3408], ["O", 0.7418, 0.1508, 0.8531], ["O", 0.5165, 0.874, 0.0991], ["O", 0.6637, 0.4035, 0.3235], ["O", 0.0488, 0.5839, 0.0119], ["O", 0.4157, 0.1741, 0.5356], ["O", 0.8386, 0.8555, 0.3353], ["O", 0.1473, 0.5235, 0.7922], ["Y", 0.7689, 0.7463, 0.6881], ["La", 0.6521, 0.7401, 0.0137], ["O", 0.9614, 0.1684, 0.1738], ["O", 0.188, 0.2364, 0.1223], ["Y", 0.9393, 0.8086, 0.9424], ["O", 0.909, 0.3974, 0.0818], ["O", 0.4978, 0.1074, 0.0816], ["O", 0.732, 0.1258, 0.3086], ["O", 0.9206, 0.4789, 0.3333], ["Y", 0.6263, 0.0257, 0.1788], ["Y", 0.3628, 0.1611, 0.7316], ["O", 0.6819, 0.5282, 0.9555], ["O", 0.0879, 0.6956, 0.3772], ["O", 0.8212, 0.8854, 0.8155], ["O", 0.6085, 0.8458, 0.6165], ["O", 0.0222, 0.8253, 0.117], ["O", 0.5469, 0.9659, 0.3472], ["O", 0.2042, 0.0655, 0.7716], ["O", 0.3131, 0.1394, 0.3145], ["O", 0.2681, 0.474, 0.4865], ["O", 0.9823, 0.0471, 0.9328], ["La", 0.623, 0.2187, 0.4474], ["Y", 0.5828, 0.2108, 0.9428], ["O", 0.0643, 0.2816, 0.9202], ["O", 0.3994, 0.3713, 0.2738], ["O", 0.7479, 0.9279, 0.0801], ["O", 0.6135, 0.7221, 0.8183], ["Y", 0.2206, 0.8807, 0.7272], ["O", 0.0991, 0.783, 0.8471], ["Y", 0.2972, 0.5198, 0.666], ["La", 0.2711, 0.7245, 0.4655], ["Y", 0.8823, 0.2185, 0.9686], ["La", 0.957, 0.0088, 0.7185], ["O", 0.0758, 0.9709, 0.3141], ["O", 0.8641, 0.3738, 0.8228], ["O", 0.6762, 0.1217, 0.6037], ["O", 0.3586, 0.8282, 0.8498], ["La", 0.5496, 0.5603, 0.4424], ["O", 0.7232, 0.3495, 0.5468], ["O", 0.2702, 0.479, 0.0177], ["Y", 0.6, 0.5217, 0.789], ["Y", 0.3274, 0.5429, 0.1896], ["O", 0.3368, 0.2022, 0.9243]]}, "structure_after_r2scan": {"lattice_angstrom": [[12.178, -0.381, -0.0], [-0.381, 11.667, 0.04], [-0.0, 0.04, 11.338]], "sites_fractional": [["Y", 0.4854, 0.8059, 0.2519], ["Y", 0.2134, 0.6566, 0.9368], ["O", 0.6709, 0.5844, 0.61], ["La", 0.6627, 0.9912, 0.7665], ["La", 0.6236, 0.476, 0.1338], ["O", 0.3567, 0.8887, 0.5814], ["Y", 0.8017, 0.239, 0.689], ["La", 0.0783, 0.3237, 0.7185], ["O", 0.8867, 0.6354, 0.7989], ["O", 0.2478, 0.9948, 0.0738], ["Y", 0.3862, 0.0146, 0.4329], ["O", 0.3256, 0.8747, 0.3184], ["Y", 0.0387, 0.6344, 0.6902], ["La", 0.8317, 0.2954, 0.2466], ["O", 0.418, 0.5562, 0.8033], ["O", 0.8175, 0.6467, 0.0561], ["O", 0.9569, 0.1663, 0.6679], ["Y", 0.1008, 0.3965, 0.0554], ["O", 0.2832, 0.3291, 0.673], ["O", 0.7191, 0.2247, 0.0883], ["Y", 0.9775, 0.8439, 0.4549], ["Y", 0.4696, 0.7541, 0.7139], ["Y", 0.3655, 0.3962, 0.9026], ["O", 0.002, 0.4674, 0.5874], ["O", 0.4804, 0.3679, 0.0478], ["O", 0.0822, 0.8933, 0.6038], ["O", 0.1324, 0.4873, 0.2283], ["O", 0.1283, 0.2767, 0.4288], ["Y", 0.1624, 0.1167, 0.9592], ["O", 0.6129, 0.7676, 0.3823], ["Y", 0.8596, 0.4958, 0.929], ["O", 0.2515, 0.7073, 0.1183], ["La", 0.8213, 0.509, 0.5032], ["O", 0.5027, 0.0707, 0.8354], ["La", 0.9853, 0.6221, 0.1956], ["Y", 0.1214, 0.153, 0.2859], ["Y", 0.699, 0.9314, 0.4589], ["Y", 0.3092, 0.305, 0.4512], ["O", 0.5606, 0.648, 0.1488], ["Y", 0.4024, 0.9756, 0.977], ["O", 0.5063, 0.3274, 0.7898], ["O", 0.2129, 0.6892, 0.6472], ["Y", 0.1811, 0.8606, 0.1969], ["Y", 0.3667, 0.236, 0.1524], ["La", 0.9101, 0.9694, 0.177], ["Y", 0.0856, 0.4509, 0.4134], ["O", 0.838, 0.9079, 0.5959], ["O", 0.9079, 0.6871, 0.5581], ["O", 0.4301, 0.634, 0.5747], ["O", 0.4001, 0.6513, 0.3274], ["O", 0.7409, 0.1594, 0.8521], ["O", 0.5208, 0.8914, 0.0821], ["O", 0.6689, 0.4202, 0.3314], ["O", 0.0401, 0.5861, 0.9997], ["O", 0.426, 0.1816, 0.5378], ["O", 0.8378, 0.8886, 0.3469], ["O", 0.1555, 0.5103, 0.7916], ["Y", 0.7684, 0.7426, 0.6867], ["La", 0.6664, 0.7696, 0.0133], ["O", 0.9614, 0.1699, 0.1845], ["O", 0.1886, 0.2423, 0.1265], ["Y", 0.946, 0.7645, 0.9405], ["O", 0.9148, 0.3823, 0.0728], ["O", 0.4938, 0.1275, 0.0833], ["O", 0.726, 0.137, 0.3305], ["O", 0.9192, 0.4707, 0.334], ["Y", 0.6318, 0.0572, 0.1735], ["Y", 0.3782, 0.176, 0.7351], ["O", 0.6804, 0.4455, 0.9274], ["O", 0.0913, 0.7203, 0.3555], ["O", 0.8155, 0.8574, 0.8432], ["O", 0.6154, 0.8502, 0.6324], ["O", 0.0132, 0.8135, 0.1153], ["O", 0.5416, 0.9921, 0.3461], ["O", 0.2226, 0.0569, 0.7818], ["O", 0.303, 0.1496, 0.3277], ["O", 0.2529, 0.493, 0.4701], ["O", 0.9826, 0.0449, 0.9448], ["La", 0.6128, 0.2295, 0.4584], ["Y", 0.5881, 0.2383, 0.9423], ["O", 0.0733, 0.2702, 0.9155], ["O", 0.3877, 0.381, 0.2875], ["O", 0.742, 0.9463, 0.0871], ["O", 0.6155, 0.6988, 0.8231], ["Y", 0.2266, 0.8777, 0.719], ["O", 0.0961, 0.7762, 0.8366], ["Y", 0.2944, 0.5235, 0.6595], ["La", 0.271, 0.7258, 0.4555], ["Y", 0.8908, 0.2074, 0.9682], ["La", 0.9686, 0.9845, 0.7321], ["O", 0.074, 0.9721, 0.3101], ["O", 0.8917, 0.3501, 0.8158], ["O", 0.6842, 0.1011, 0.5956], ["O", 0.3529, 0.8199, 0.8523], ["La", 0.5525, 0.5912, 0.4304], ["O", 0.7225, 0.3478, 0.5716], ["O", 0.2656, 0.488, 0.0225], ["Y", 0.5919, 0.5077, 0.7729], ["Y", 0.3074, 0.5389, 0.2063], ["O", 0.3295, 0.213, 0.9294]]}, "run_times": ["r²SCAN and HSE06 on the channel's crystal in our DFT code (8 atoms): 8 s on 16 vCPUs (Intel Xeon).", "melt, quench and vibrations of the glass with PET-MAD, 6 runs (100 atoms): 832 to 2,597 s each on 4 vCPUs (AMD EPYC, Intel Xeon).", "r²SCAN relaxation of the glass in our DFT code, 6 runs (100 atoms): 227 to 1,230 s each on 16 vCPUs (AMD EPYC, Intel Xeon).", "levels of the glass in our DFT code, once with HSE06 and twice with dielectric-dependent PBE0, 6 runs (100 atoms): 257 to 432 s each on 16 vCPUs (AMD EPYC, Intel Xeon).", "melt and quench of the insulator on the channel with PET-MAD, 10 runs (270 atoms): 1,008 to 3,319 s each on 16 vCPUs (AMD EPYC).", "r²SCAN relaxation of the stack in our DFT code, 10 runs (366 atoms): 170 to 353 s each on 16 vCPUs (AMD EPYC, Intel Xeon)."]}